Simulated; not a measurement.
{"formula": "Zn4SeS3", "space_group": "P-43m", "property": "a dopant's or impurity's charge states, levels and formation energy", "of": {"defect": "Br on Se's site"}, "series": ["Guests on Se's site in Zn4SeS3 (P-43m)", "Br on Se's site in different crystals"], "results": {"r²SCAN": {"method": {"name": "r²SCAN supercell at one k-point, searched from several starting structures in PBEsol, corrected for its size, and set against HSE06's band edges, with the energies of the states that are stable or nearly so from a larger supercell of 96 atoms", "program": "VASP 6.6.1 for the supercells and the alignment of the band edges, and our DFT code for the host's permittivities, gap in HSE06 and competing phases, with our own scripts for the search, the relaxations and the size correction", "known_error": "As it's run here, 16 levels of single donors were 0.12 eV from measured ones on average, or 39% of their mean depth. It gave no value for 4 more, which may be the harder ones. The tests of the method as it's run here weren't blind: the calculation, and our rules for which values count, were refined after results on those cases had been seen, though nothing was fitted to them. With earlier builds and no larger supercell, a blind test missed our pass mark on 20 donors, whose depths were 0.15 eV from measured ones on average (75% of the mean depth). Formation energies were checked only for 8 interstitial 3d metals in Si, and were 0.43 eV (16%) from measured ones on average, and mostly too low.", "formation_energies": "They are VASP's, all lowered by 0.01 eV, which is our DFT code's difference from it on single points at a charge of +1, each with its own elements. That is because VASP's PAW files here are lighter."}, "values": {"host_band_gap_in_HSE06_eV": 3.03, "stable_charges": [1, 0], "transition_levels": [{"charges": "+1/0", "rests_on": "a hydrogen-like model with r²SCAN's band mass", "above_valence_band_eV": 3.0, "below_conduction_band_eV": 0.03, "kind": "shallow donor"}], "formation_energy_with_fermi_level_at_valence_band_top_eV": {"+1": -1.32, "0": 1.68, "-1": 4.97}, "formation_energy_with_fermi_level_in_mid_gap_eV": 0.19, "growth_for_these_energies": {"favours_the_defect": "most", "chemical_potentials_from_elements_at_0_K_eV": {"Br": -1.57, "Se": -1.7}, "in_equilibrium_with": ["the phases into which the crystal would decompose, in its place", "elemental Zn", "solid ZnSe from the Materials Project", "solid ZnBr₂ from the Materials Project"]}}, "bader_charges": {"method": "Bader's partition of r²SCAN's density in our DFT code, on VASP's structures and spins, in units of e. They are usually much smaller than formal charges.", "by_the_cell's_charge": {"+1": {"guest": -0.56, "atom_that_it_replaces": -0.84, "nearest_neighbours": [{"element": "Zn", "count": 4, "mean_charge": 0.98, "in_the_perfect_crystal": 0.93}]}}}, "second_code": {"method": "Our DFT code repeated the stable states in r²SCAN as single points on VASP's structures and spins, with its own PAW files and its own energies of the elements. It then searched each for a lower electronic state, with the spin free and the atoms held. The structures, the band edges, any change in a larger supercell and any hydrogen-like estimate are taken from the first calculation, so those aren't checked.", "formation_energy_from_the_elements_in_mid_gap": {"VASP_eV": 0.34, "dft_eV": 0.33, "difference_as_percent": -3.8}, "search_by_charge": {"+1": "It found no state more than 0.05 eV lower."}}}, "HSE06": {"method": {"name": "HSE06 supercell at one k-point, with the atoms relaxed from where r²SCAN left them after a search in PBEsol, and corrected for its size, with r²SCAN's changes of energy in a larger supercell of 96 atoms", "program": "Our DFT code, after the semilocal runs in VASP 6.6.1, with our own scripts for the search, the relaxations and the size correction", "known_error": "As it's run here, 19 levels of single donors were 0.10 eV from measured ones on average, or 32% of their mean depth. It gave no value for 1 more, which may be the harder ones. The tests of the method as it's run here weren't blind: the calculation, and our rules for which values count, were refined after results on those cases had been seen, though nothing was fitted to them. With an earlier build of VASP, no larger supercell and the atoms held, a blind test missed our pass mark on 20 donors, whose depths were 0.13 eV from measured ones on average (59% of the mean depth)."}, "values": {"host_band_gap_eV": 3.03, "stable_charges": [1, 0], "transition_levels": [{"charges": "+1/0", "rests_on": "a hydrogen-like model with r²SCAN's band mass", "above_valence_band_eV": 3.0, "below_conduction_band_eV": 0.03, "kind": "shallow donor"}]}}, "DD-RSH-CAM": {"method": {"name": "DD-RSH-CAM supercell at one k-point, with the atoms relaxed from where r²SCAN left them after a search in PBEsol, and corrected for its size, with r²SCAN's changes of energy in a larger supercell of 96 atoms", "program": "Our DFT code, after the semilocal runs in VASP 6.6.1, with our own scripts for the search, the relaxations and the size correction", "known_error": "As it's run here, 20 levels of single donors were 0.15 eV from measured ones on average, or 50% of their mean depth, and mostly too deep. The tests of the method as it's run here weren't blind: the calculation, and our rules for which values count, were refined after results on those cases had been seen, though nothing was fitted to them. With an earlier build of VASP, no larger supercell and the atoms held, a blind test missed our pass mark on 17 donors, whose depths were 0.19 eV from measured ones on average (79% of the mean depth)."}, "values": {"host_band_gap_eV": 3.71, "stable_charges": [1, 0], "transition_levels": [{"charges": "+1/0", "rests_on": "a hydrogen-like model with r²SCAN's band mass", "above_valence_band_eV": 3.67, "below_conduction_band_eV": 0.03, "kind": "shallow donor"}]}}}, "agreement": "The functionals r²SCAN, HSE06 and DD-RSH-CAM agree that this defect can turn positive (a donor level), and that it is stable at a charge of +1 and 0. A level counts here however deep it is, and needn't dope the crystal. The one level that can be compared is (+1/0): r²SCAN, HSE06 and DD-RSH-CAM make it shallow by the same hydrogen-like model, and differ by under 1% of the gap. These results aren't independent: the hybrids start from r²SCAN's structures and spins, or from each other's, and try no other charge, and r²SCAN takes HSE06's band edges.", "formation_energy_from_the_elements_in_mid_gap": {"about": "The guest comes from its element at 0 K, and any atom that it replaces returns to its own, so no compound limits their chemical potentials. The Fermi level is in the middle of HSE06's gap, and each method has its own lowest charge there. The elements have r²SCAN's structures and magnetic orders in each method, but for weak moments and moves worth under 0.05 eV, and any change that r²SCAN found in a larger supercell is added in each. Unless it's noted otherwise, the r²SCAN and rev-vdW-DF2 values are VASP's, shifted by our DFT code's difference from it on single points in r²SCAN. The HSE06 value comes from the same code and supercells as its levels, with no dispersion forces. The rev-vdW-DF2 value comes from single points in VASP on r²SCAN's structures and spins, at each charge within 0.5 eV of the lowest in r²SCAN. HSE06's and rev-vdW-DF2's formation energies haven't been checked against measurements.", "r²SCAN": {"program": "VASP, shifted towards our DFT code", "charge": 1, "energy_eV": 0.33}, "HSE06": {"program": "our DFT code", "charge": 1, "energy_eV": 0.31, "by_charge_with_fermi_level_at_valence_band_top_eV": {"+1": -1.21}}, "rev-vdW-DF2": {"program": "VASP, shifted towards our DFT code", "charge": 1, "energy_eV": 0.32}, "agreement": {"on_the_sign": "they agree", "spread_eV": 0.02, "spread_as_percent_of_the_mean_size": 6}}, "explaining_quantities": {"about": "These are for the first supercell, and the charges that came out stable, except those whose energy is only an estimate. Each functional relaxes from the last one's structure, and stops once it's predicted to gain under 8 meV more (16 in r²SCAN, after its first step), so distances may be a few hundredths of an Å off its own minimum, or still the last one's. One k-point can split bonds that should be equal, by as much as 6% for a soft centre in a narrow gap, and so a splitting of that size doesn't show a real distortion. A guest's move off its site may be false too. Orbitals are Kohn–Sham ones at the supercell's one k-point, which misses the band edges, and count from that functional's own valence-band top with no correction for the cell's charge, so they aren't transition levels. The nearest atoms needn't all be bonded.", "host_band_edges_on_r²SCAN's_structure_with_the_mean_potentials_aligned": {"r²SCAN": {"valence_band_top_eV": 0.0, "conduction_band_bottom_eV": 2.4}, "HSE06": {"valence_band_top_eV": -0.42, "conduction_band_bottom_eV": 2.62}}, "host_static_permittivity_in_r²SCAN_principal_values": [8.8, 8.8, 8.8], "r²SCAN": {"moments_and_shares": "within VASP's atomic spheres", "nearest_atoms_of_the_replaced_atom_Å": {"Zn": [2.42, 2.42, 2.42, 2.42]}, "by_charge": {"+1": {"no_atom_moved_in_this_functional": true, "nearest_atoms_Å": {"Zn": [2.61, 2.62, 2.63, 2.63]}, "guest_off_its_site_Å": 0.01, "largest_move_of_a_host_atom_Å": 0.2, "the_cell's_moment_μB": 0, "highest_filled_orbital": {"eV": -0.55, "percent_on_the_guest": 0}, "lowest_empty_orbital": {"eV": 3.53, "percent_on_the_guest": 0}}}}, "HSE06": {"moments_and_shares": "Hirshfeld's and Voronoi's, in our DFT code", "nearest_atoms_of_the_replaced_atom_Å": {"Zn": [2.42, 2.42, 2.42, 2.42]}, "by_charge": {"+1": {"no_atom_moved_in_this_functional": true, "nearest_atoms_Å": {"Zn": [2.61, 2.62, 2.63, 2.63]}, "guest_off_its_site_Å": 0.01, "largest_move_of_a_host_atom_Å": 0.2, "the_cell's_moment_μB": 0, "highest_filled_orbital": {"eV": -0.57, "percent_on_the_guest": 0}, "lowest_empty_orbital": {"eV": 4.2, "percent_on_the_guest": 0}}}}, "DD-RSH-CAM": {"moments_and_shares": "Hirshfeld's and Voronoi's, in our DFT code", "nearest_atoms_of_the_replaced_atom_Å": {"Zn": [2.42, 2.42, 2.42, 2.42]}, "by_charge": {"+1": {"nearest_atoms_Å": {"Zn": [2.59, 2.59, 2.6, 2.6]}, "guest_off_its_site_Å": 0.0, "largest_move_of_a_host_atom_Å": 0.17, "the_cell's_moment_μB": 0, "highest_filled_orbital": {"eV": -0.56, "percent_on_the_guest": 0}, "lowest_empty_orbital": {"eV": 4.88, "percent_on_the_guest": 0}}}}}, "structure": {"host": {"relaxed_in": "r²SCAN", "relaxed_by": "our DFT code", "cell": {"a": 5.459}, "sites": [["Zn", "4e", 0.2564, 0.2564, 0.2564], ["Se", "1a", 0, 0, 0], ["S", "3c", 0, 0.5, 0.5]], "starting_structure": "an ordered model of a disordered alloy, made by putting other elements into a structure from the Materials Project or the Crystallography Open Database and relaxing it with the learned potential PET-OMat"}, "defect_in_r²SCAN": {"supercell_vectors_Å": [[-5.459, -5.459, 5.459], [-5.459, 5.459, 5.459], [-5.459, 0.0, -10.918]], "the_16_nearest_atoms_from_the_guest_by_charge_Å": {"+1": [["Zn", 1.51, -1.5, -1.51], ["Zn", -1.52, -1.51, 1.51], ["Zn", 1.52, 1.52, 1.51], ["Zn", -1.52, 1.52, -1.52], ["S", 0.01, -2.72, 2.73], ["S", 2.73, -2.72, 0.01], ["S", -0.02, -2.73, -2.73], ["S", 2.73, -0.01, 2.73], ["S", -2.74, -2.73, -0.02], ["S", -0.01, 2.73, 2.73], ["S", -2.74, 0.02, 2.73], ["S", 2.73, 0.02, -2.73], ["S", 0.01, 2.73, -2.74], ["S", -2.74, 2.74, 0.01], ["S", -2.74, -0.01, -2.74], ["S", 2.74, 2.74, -0.02]]}}}, "notes": {"on all the methods": ["Charges from +1 to −3 were calculated, in a supercell of 48 atoms whose images lie 9.5 Å apart. There, at one mean-value k-point, away from Γ, VASP relaxed 45 defect structures with PBEsol, and then, with r²SCAN, the best at each charge that the defect held. A relaxation stops, often at its first step in the second functional, once it is predicted to gain under 4 meV more in the first or 8 meV in the second (16 after its first step), and that gain is counted. One that runs out of steps may have up to 50 meV left. The size correction (after Kumagai and Oba) uses a static permittivity of 8.8. Of the structures in PBEsol, 20 began from random distortions, at charges of +1, 0 and −1. Where PBEsol left other forms near the best there, the lowest few were relaxed in r²SCAN too. Last, six in PBEsol began from the best structure of a nearby charge. That stage found no clearly lower state that is counted.", "Only the nearest neighbours are listed, so longer bonds may be left out.", "Every value leaves out spin–orbit coupling, which in r²SCAN narrows the host's gap by 0.05 eV (2%).", "The host was relaxed with its symmetry kept. On a coarser k-mesh that both codes took, VASP's gap with the supercell's PAW files differs from our DFT code's in HSE06 by −0.020 eV (−0.7%), and in DD-RSH-CAM by −0.018 eV (−0.5%).", "DD-RSH-CAM's share of exact exchange comes from the electronic permittivity in r²SCAN, and wasn't made self-consistent. Fitted to the screening in the random-phase approximation on r²SCAN's bands, its inverse range is 1.28 Å⁻¹.", "The search can still miss a lower structure. In 91 settled defects of a random sample, twelve further random starting structures at each charge that they held lowered the least energy at some Fermi level by over 0.1 eV in 11, in r²SCAN's first supercell. The median of those falls was 0.4 eV (17% of the gap), and the largest 1.9 eV. Counting unstable charges too, 27 of 424 states fell by over 0.1 eV. This record's values include no such further random structures.", "To scale any error here, 0.1 eV is 3.3% of this crystal's gap in HSE06. The tests and other runs of ours that the methods' notes cite mostly used earlier builds of the programs."], "on r²SCAN": ["Aligned by the mean electrostatic potential, HSE06's valence-band top lies 0.42 eV below r²SCAN's, and its conduction-band bottom 0.22 eV above r²SCAN's, whose gap is 2.40 eV with the supercell's settings. Unless it is said below, a deep level stays put while those edges move, so its depth changes by that edge's shift.", "With r²SCAN, VASP also relaxed the states that are stable or nearly so in a larger supercell, of 96 atoms whose images lie 13.4 Å apart, and corrected them likewise. That changed their energies by −0.01 eV at +1 and −0.01 eV at −1. The results include those changes, while the structures are the first cell's. Any other charge takes the change of the nearest one that was repeated. Counting from the valence-band top, the first cell alone gave (+1/0) shallow, about 0.034 eV from the conduction-band bottom by a hydrogen-like model.", "The level (+1/0) is shallow: no deeper state of its electron was found by a search that began in PBEsol, and a hydrogen-like model with a calculated band mass of 0.19 free-electron masses binds it by roughly 0.034 eV. No negative state was found to be stable in the gap (though the crossing (+1/−1) lies only 0.11 eV inside the conduction band).", "At a charge of +1, it has 4 Zn at 2.62 Å, where Se had 4 Zn at 2.42 Å.", "At a charge of −1 it or the atoms near it can rearrange, but the best such structure that was found misses being stable by 0.26 eV where it comes nearest: it has 3 Zn at 2.56 Å, where Se had 4 Zn at 2.42 Å (of which 1 Zn is now 3.60 Å away), and one Zn atom has moved 1.2 Å away from the defect's site.", "These energies put the crystal 8 meV per atom above its competing phases of other formulas, which is within the functional's error, so it is taken as level with them, which narrows the chemical potentials' range or fixes them.", "With the Fermi level at the valence-band top, the formation energy is 9.09 eV at a charge of −2 and 12.63 eV at −3. By these runs those charges are never stable, and in a larger cell the defect may not keep them.", "Br₂ is taken as no richer than at 1000 K and 1 bar, and all else is at 0 K. With the Fermi level less than 1.32 eV above the valence-band top its energy is below zero, so it would form until it had pushed the Fermi level back.", "HSE06 often makes so wide a gap too narrow, by a few tenths of an eV or, in the widest, by over 2 eV, so levels may lie further from one edge or both than is given, and one just inside the true gap may be missed. The edges' error also passes into the formation energies of charged states, and of those with a shallow or localised carrier.", "The chemical potentials rest on energies at 0 K in r²SCAN, by our DFT code, of the elements, the host and any competing phases, each relaxed within its symmetry and searched for lower magnetic states in small cells. Those phases were picked from lists of known and predicted crystals by earlier calculations and learned potentials' estimates, so one may have been missed. Unmeasured cells that seem to be only the host with a little of the guest weren't counted."], "on HSE06": ["Our DFT code then relaxed the perfect cell and five of the defect's structures in HSE06, on the same lattice. The perfect cell's atoms hardly moved. The valence-band top and the gap of 3.03 eV are HSE06's by our DFT code for the crystal's own cell, whose atoms were relaxed likewise, but on a k-mesh and with its symmetry kept. That hardly changed the gap.", "At each structure's end our DFT code searched for a lower electronic state, with the net spin free. The atoms were held in that search, so it can miss a state that is lower only once they have moved. For the states that count it found none more than 0.03 eV lower.", "With r²SCAN, VASP also relaxed the states that are stable or nearly so in a larger supercell, of 96 atoms whose images lie 13.4 Å apart, and corrected them likewise. That changed their energies by −0.01 eV at +1 and −0.01 eV at −1. HSE06 wasn't run in that cell, and its energies at those charges are given the same changes. Any other charge takes the change of the nearest one that was repeated.", "As the Fermi level rises through the gap, the defect's charge goes from +1 to 0. (+1/0) is shallow: no deeper state of its electron was found, and a hydrogen-like model with a calculated band mass of 0.19 free-electron masses binds it by roughly 0.034 eV. No negative state was found to be stable in the gap (though the crossing (+1/−1) lies only 0.21 eV inside the conduction band).", "Counting from the valence-band top, the study from r²SCAN's energies, in the same gap, has (+1/0) shallow, about 0.034 eV from the conduction-band bottom by a hydrogen-like model.", "At a charge of +1, it has 4 Zn at 2.62 Å, where Se had 4 Zn at 2.42 Å.", "At a charge of −1 it can rearrange, but the best such structure that was found misses being stable by 0.45 eV where it comes nearest: it has 3 Zn at 2.55 Å, where Se had 4 Zn at 2.42 Å (of which 1 Zn is now 3.53 Å away), and one Zn atom has moved 1.1 Å away from the defect's site.", "The defect's own relaxation in HSE06 gained 0.00 eV at +1, 0.01 eV at 0, 0.02 eV at −1, 0.01 eV at −2 and 0.02 eV at −3.", "A shallow level's depth isn't the hybrid's own, since the model takes the mass and permittivity that the study in r²SCAN used. HSE06 often makes so wide a gap too narrow, by a few tenths of an eV or, in the widest, by over 2 eV, so levels may lie further from one edge or both than is given, and one just inside the true gap may be missed."], "on DD-RSH-CAM": ["Our DFT code then relaxed the perfect cell and five of the defect's structures in DD-RSH-CAM, on the same lattice. The perfect cell's atoms hardly moved. The valence-band top and the gap of 3.71 eV are DD-RSH-CAM's by our DFT code for the crystal's own cell, whose atoms were relaxed likewise, but on a k-mesh and with its symmetry kept. That widened the gap by 0.01 eV. DD-RSH-CAM's share of exact exchange falls from 100% at short range to 18% at long range, which is the inverse of the crystal's electronic permittivity, and is half way between at 0.4 Å.", "At each structure's end our DFT code searched for a lower electronic state, with the net spin free. The atoms were held in that search, so it can miss a state that is lower only once they have moved. For the states that count it found none more than 0.03 eV lower.", "With r²SCAN, VASP also relaxed the states that are stable or nearly so in a larger supercell, of 96 atoms whose images lie 13.4 Å apart, and corrected them likewise. That changed their energies by −0.01 eV at +1 and −0.01 eV at −1. DD-RSH-CAM wasn't run in that cell, and its energies at those charges are given the same changes. Any other charge takes the change of the nearest one that was repeated.", "As the Fermi level rises through the gap, the defect's charge goes from +1 to 0. (+1/0) is shallow: no deeper state of its electron was found, and a hydrogen-like model with a calculated band mass of 0.19 free-electron masses binds it by roughly 0.034 eV. No negative state was found to be stable in the gap (though −1 misses by only 0.01 eV).", "Counting from the valence-band top, the study from r²SCAN's energies, in HSE06's gap of 3.0 eV, has (+1/0) shallow, about 0.034 eV from the conduction-band bottom by a hydrogen-like model.", "At a charge of +1, it has 4 Zn at 2.59 Å, where Se had 4 Zn at 2.42 Å.", "At a charge of −1 it can rearrange, but the best such structure that was found misses being stable by 0.01 eV where it comes nearest: it has 3 Zn at 2.55 Å, where Se had 4 Zn at 2.42 Å (of which 1 Zn is now 3.40 Å away), and one Zn atom has moved 1.0 Å away from the defect's site.", "The defect's own relaxation in DD-RSH-CAM gained 0.01 eV at +1, 0.02 eV at 0, 0.06 eV at −1, 0.06 eV at −2 and 0.08 eV at −3.", "A shallow level's depth isn't the hybrid's own, since the model takes the mass and permittivity that the study in r²SCAN used."]}, "run_times": ["HSE06 single point, with a search for lower states, in our DFT code (48 atoms): 111 s on 8 vCPUs (AMD EPYC).", "HSE06 relaxation, with a search for lower states, in our DFT code, 6 runs (48 atoms): 55 to 369 s each on 8 vCPUs (AMD EPYC, Intel Xeon).", "HSE06 band edges of the host in our DFT code (8 atoms): 5 s on 16 vCPUs (AMD EPYC).", "HSE06 relaxation of the host's own cell in our DFT code (8 atoms): 12 s on 8 vCPUs (AMD EPYC).", "HSE06 band edges of the host in our DFT code (8 atoms): 9 s on 8 vCPUs (AMD EPYC).", "DD-RSH-CAM single point, with a search for lower states, in our DFT code (48 atoms): 128 s on 8 vCPUs (AMD EPYC).", "DD-RSH-CAM relaxation, with a search for lower states, in our DFT code, 6 runs (48 atoms): 63 to 301 s each on 8 vCPUs (AMD EPYC, Intel Xeon).", "DD-RSH-CAM band edges of the host in our DFT code (8 atoms): 8 s on 16 vCPUs (AMD EPYC).", "DD-RSH-CAM relaxation of the host's own cell in our DFT code (8 atoms): 11 s on 8 vCPUs (AMD EPYC).", "DD-RSH-CAM band edges of the host in our DFT code (8 atoms): 12 s on 8 vCPUs (AMD EPYC).", "HSE06 single point of a reference in our DFT code, 2 runs (3 to 4 atoms): 9 to 17 s each on 8 vCPUs (AMD EPYC).", "r²SCAN single point, with a search for lower states, in our DFT code, 2 runs (48 atoms): 29 to 39 s each on 8 vCPUs (AMD EPYC).", "r²SCAN single point of a reference in our DFT code, 2 runs (3 to 4 atoms): 3 to 6 s each on 8 vCPUs (AMD EPYC, Intel Xeon)."]}